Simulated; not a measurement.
{"formula": "Ta2AlC", "space_group": "P6_3/mmc", "property": "the optical frequencies, with the atoms that move in each", "method": {"name": "lattice dynamics at Γ, starting from the crystal as relaxed in B3LYP", "program": "our DFT code", "run_in": "B3LYP", "as_run": ["Our DFT code calculated the vibrations at Γ from displacements in B3LYP, for the relaxed crystal. No second code here has checked a metal's vibrations in a hybrid."], "in_general": "The harmonic frequencies at the zone centre of the primitive cell are calculated in the ground state's own method and magnetic order, for a metal or an insulator. They leave out the longitudinal shift, anharmonicity and the rest of the zone, so they can't show that a crystal is stable. Against 15 or more crystals' measurements, r²SCAN's and HSE06's highest frequency was typically 2 or 3% off, more if soft. Our DFT code gives the force constants, or VASP the forces on displaced atoms, from which our own scripts take them. The scripts impose the crystal's symmetry and the acoustic sum rule, and find the modes."}, "notes": ["Our DFT code calculated the vibrations at Γ from displacements in B3LYP, for the relaxed crystal. No second code here has checked a metal's vibrations in a hybrid."], "caution": "Some of these results are doubtful; see the notes after them.", "structure": {"cell": {"a": 3.119, "c": 13.845}, "sites": [["Ta", "4f", "1/3", "2/3", 0.5901], ["Al", "2c", "1/3", "2/3", 0.25], ["C", "2a", 0, 0, 0]], "relaxed_in": "B3LYP", "starting_structure": "a calculated one from the Materials Project"}, "values": {"lowest_optical_vibration_at_Γ_in_cm⁻¹": 64, "highest_vibration_at_Γ_without_the_longitudinal_shift_in_cm⁻¹": 653}, "notes_on_the_results": {"notes": ["Optical vibrations at Γ in cm⁻¹, each with the element that has the largest share of its kinetic energy: 64 (×2, 97% Ta), 82 (97% Ta), 108 (×2, 94% Ta), 110 (×2, 100% Ta), 130 (99% Ta), 174 (×2, 94% Al), 182 (×2, 93% Al), 196 (100% Ta), 270 (99% Al), 345 (93% Al), 614 (97% C), 623 (97% C), 650 (×2, 97% C), 653 (×2, 97% C).", "Each element's frequency in cm⁻¹, if one of its atoms moved in every primitive cell, all in step, with the other atoms held, as a root mean square over sites and directions: Ta 131, Al 226 and C 631. That leaves out the forces between an atom and its own copies, the nearest 3.1 Å away, so an atom that moved alone could be far faster. The root mean square of all the frequencies at Γ, with the three acoustic ones as zero, is 348 cm⁻¹.", "The forces are far from proportional to the displacements, so these frequencies are rough."], "on_the_method": {"caveats": ["The forces are far from proportional to the displacements, so these frequencies are rough."]}}, "run_times": {"this_calculation": ["Our DFT code, B3LYP finite-difference Γ-point phonons with their ground state (8 atoms, 1,024 k-points): 99 min on 32 vCPUs (Intel Xeon).", "Our DFT code, r²SCAN single point with band energies (8 atoms, 507 k-points, bands at 164 k-points): 9 s on 4 vCPUs (AMD EPYC).", "Together these used 53 vCPU-hours."]}}